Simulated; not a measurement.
{"formula": "Sc4PdIn12", "space_group": "Im-3m", "property": "optical response and colour of a metal", "method": {"name": "r²SCAN", "program": "dft", "known_error": "In our tests on 21 metals, its reflectance near 633 nm missed the measured one by 4 percentage points in the median, but by 19 to 28 in copper, TiN and AuAl₂, and in an earlier test by 38 in VN."}, "notes": ["The spectrum is that of independent particles, without local fields or spin–orbit coupling. The free electrons' damping isn't calculated, but taken as 0.1 eV. The transitions between bands are smeared by 0.1 eV, and their lifetimes, which would smooth peaks and dips, are left out.", "A reflectance is a flat surface's at normal incidence, and the colour is that of its mirror reflection in daylight. They and ε are means over polarisations. The film is free-standing and has that mean ε, and the sunlight is AM1.5G. The sphere is far smaller than the wavelength, and a value for a range is a mean over photon energy. The dip is the lowest clear local minimum from 390 to 750 nm, and its place is only rough.", "The lowest plasmon is taken as the first energy at which ε₁ rises through zero with an ε₂ under 2, or under 5 if that zero is sharp. The strongest peak of energy loss can lie far higher. Over 8 eV ε₁ often grazes zero, so the plasmon can be many eV wide, and another zero could have counted. Its energy hasn't been tested against measurement."], "values": {"unscreened_plasma_energy_of_free_electrons_eV": 3.03, "lowest_plasmon_eV": 12.24, "interband_onset_eV": null, "reflectance_percent": {"450 nm": 60, "550 nm": 63, "633 nm": 63, "650 nm": 64}, "permittivity_at_633_nm": {"ε1": -6.7, "ε2": 28}, "dip_in_reflectance": {"wavelength_nm": 400, "reflectance_percent": 57}, "interband_ε2": {"0.5 eV": 96, "0.75 eV": 82, "1 eV": 57, "1.25 eV": 37, "1.5 eV": 32, "2 eV": 27, "3 eV": 17, "5 eV": 6.0}, "plasmonic_quality_−ε1/ε2_at_633_nm": 0.24, "colour_CIELAB": {"L*": 83, "a*": 0, "b*": 3, "C*": 3}, "sunlight_absorbed_by_an_opaque_piece_percent": 34, "daylight_through_a_10_nm_film_percent": 17, "absorption_of_a_small_sphere_in_water_um2_per_um3": {"400 to 700 nm": 13, "700 to 1350 nm": 3.9}, "mean_interband_ε2_from_800_to_2500_nm": 57}, "structure": {"cell": {"a": 9.174}, "sites": [["Sc", "8c", 0.25, 0.25, 0.25], ["Pd", "2a", 0, 0, 0], ["In", "12d", 0.25, 0, 0.5], ["In", "12e", 0.2838, 0, 0]], "relaxed_in": "r²SCAN", "starting_structure": "a guess, made by putting other elements into a known structure and scaling its cell"}, "ground_state": {"method": "r²SCAN", "program": "dft", "energy_above_hull_meV_per_atom": 79, "magnetic_order": "none"}, "notes_on_the_results": {"notes": ["With the transitions between bands, the lowest plasmon lies at 12.24 eV, where the mean ε₁ rises through zero and ε₂, with the free electrons' part, is 0.21.", "The mean ε₂ of the transitions between bands is already over 1 at 0.3 eV, the lowest energy that is looked at, so no onset is given. A clear window, in which it stays under 1 just above the plasmon, is looked for only where the plasmon lies under 5 eV.", "The absorption of a small sphere of it in water has no strong, clear peak between 0.5 and 5 eV, but rises to 57 μm² per μm³ by 5 eV. The sphere's plasmon needs ε₁ near −3.5 and a small ε₂."]}, "run_times": {"this_property": ["r²SCAN single point with independent-particle optics (17 atoms, 6×6×6 k-mesh, 244 bands, k·p interpolation between the k-points): 2.0 min on 4 vCPUs (AMD EPYC)."]}}